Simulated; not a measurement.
{"formula": "PrRu4P12", "space_group": "Im-3", "property": "optical response and colour of a metal", "method": {"name": "r²SCAN", "program": "our DFT code", "known_error": "In our tests on 21 metals, its reflectance near 633 nm missed the measured one by 4 percentage points in the median, but by 19 to 28 in copper, TiN and AuAl₂, and in an earlier test by 38 in VN."}, "notes": ["The spectrum is that of independent particles, without local fields or spin–orbit coupling. The free electrons' damping isn't calculated, but taken as 0.1 eV. The transitions between bands are smeared by 0.1 eV, and their lifetimes, which would smooth peaks and dips, are left out.", "A reflectance is a flat surface's at normal incidence, and the colour is that of its mirror reflection in daylight. They and ε are means over polarisations. The film is free-standing and has that mean ε, and the sunlight is AM1.5G. The sphere is far smaller than the wavelength, and a value for a range is a mean over photon energy.", "The 4f electrons of Pr are held in the core, so every transition from or to them is missing.", "The lowest plasmon is taken as the first energy at which ε₁ rises through zero with an ε₂ under 2, or under 5 if that zero is sharp. The strongest peak of energy loss can lie far higher. Over 8 eV ε₁ often grazes zero, so the plasmon can be many eV wide, and another zero could have counted. Its energy hasn't been tested against measurement.", "The remaining notes are on the crystal's structure and ground state.", "Pr is calculated as trivalent, with its 4f electrons held in the core, so their moment and levels are left out. Its PAW file is pslibrary's, regenerated with an added f projector that was set by agreement with VASP."], "values": {"unscreened_plasma_energy_of_free_electrons_eV": 1.57, "lowest_plasmon_eV": 20.02, "interband_onset_eV": 0.32, "reflectance_percent": {"450 nm": 43, "550 nm": 43, "633 nm": 45, "650 nm": 45}, "permittivity_at_633_nm": {"ε1": 21, "ε2": 11}, "interband_ε2": {"0.5 eV": 8.6, "0.75 eV": 13, "1 eV": 6.0, "1.25 eV": 5.0, "1.5 eV": 4.3, "2 eV": 11, "3 eV": 13, "5 eV": 17}, "colour_CIELAB": {"L*": 72, "a*": 1, "b*": 0, "C*": 1}, "sunlight_absorbed_by_an_opaque_piece_percent": 58, "daylight_through_a_10_nm_film_percent": 28, "absorption_of_a_small_sphere_in_water_um2_per_um3": {"400 to 700 nm": 5.2, "700 to 1350 nm": 1.6}, "mean_interband_ε2_from_800_to_2500_nm": 7.7}, "structure": {"cell": {"a": 8.079}, "sites": [["Pr", "2a", 0, 0, 0], ["Ru", "8c", 0.25, 0.25, 0.25], ["P", "24g", 0, 0.1436, 0.3581]], "relaxed_in": "r²SCAN", "starting_structure": "a calculated one from the Materials Project"}, "ground_state": {"method": "r²SCAN", "program": "our DFT code", "energy_above_hull_meV_per_atom": 12, "magnetic_order_without_4f_moments": "none"}, "notes_on_the_results": {"notes": ["The mean ε₁ first rises through zero at 0.29 eV, but with an ε₂ of 9.8 that is too damped to count as a plasmon. The lowest zero that is sharp, or has little loss, is the plasmon at 20.02 eV.", "Up to 8 eV, the mean ε₂ of the transitions between bands has local peaks of 15 at 0.7 eV and 25 at 4.5 eV. It first reaches 1 at 0.32 eV. A clear window, in which it stays under 1 just above the plasmon, is looked for only where the plasmon lies under 5 eV.", "Between 0.5 and 5 eV, a small sphere of it in water absorbs with its most prominent peak at 0.83 eV, where its cross-section for each volume is 2.8 μm² per μm³ and ε is 11 + 10i. By 5 eV that cross-section has risen further, to 30. The sphere's plasmon needs ε₁ near −3.5 and a small ε₂."]}, "run_times": {"this_property": ["Our DFT code, r²SCAN single point with independent-particle optics (17 atoms, 256 k-points, 105 empty bands): 18 min on 4 vCPUs (AMD EPYC)."]}}